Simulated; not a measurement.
{"formula": "Cu2GeO3", "space_group": "Cc", "property": "dielectric response", "method": {"name": "r²SCAN perturbation theory, at 0 K", "program": "dft"}, "notes": ["In our tests on crystals that have gaps under 1.5 eV and no Pb or Bi, the electronic permittivity was up to 40% off.", "Our six compounds of Cu had electronic permittivities 15 to 38% too high.", "The indices and the reflectance, at normal incidence, hold well below the gap and above the vibrations, and the polarisability is by Clausius and Mossotti's relation. A single permittivity is a mean over directions, and the single index and the reflectance follow from the mean electronic permittivity. The principal indices are listed lowest first, and the birefringence is their spread.", "Tensors have x along a and y in the plane of a and b, and a Born tensor is that of the atom at its site's listed position, with a row for each direction of the field. An element's sites are numbered in the structure's order.", "The listed frequencies are harmonic, at Γ and transverse, with each degenerate set given once. Stability away from Γ wasn't calculated.", "The static permittivity is for a cell that keeps its shape, so it leaves out any part from a piezoelectric strain.", "The remaining notes are on the crystal's structure and ground state.", "r²SCAN binds monovalent Cu in oxides too weakly against divalent Cu and the metal, by about 0.1 eV for each Cu atom in our test against measurement. So it makes Cu₂O unstable against CuO and Cu, though the real one is stable.", "r²SCAN puts Cu's and Ag's filled d levels too high, so such a compound's gap is typically 0.8 to 1.5 eV too narrow, and can close."], "caution": "Some of these results are doubtful; see the notes after them.", "values": {"static_permittivity": 10.6, "electronic_permittivity": 5.85, "ionic_permittivity": 4.71, "refractive_index": 2.42, "principal_refractive_indices": [2.33, 2.403, 2.519], "birefringence": 0.189, "reflectance_below_the_gap": 0.172, "electronic_polarisability_Å3_per_formula_unit": 11.0, "static_permittivity_tensor": [[10.6, 0, 0.05], [0, 11.5, 0], [0.05, 0, 9.53]], "electronic_permittivity_tensor": [[6.17, 0, 0.26], [0, 5.43, 0], [0.26, 0, 5.95]], "born_charges_e": [{"site": "Cu1", "mean": 1.24, "tensor": [[1.14, 0.13, 0.26], [0.31, 1.27, -0.08], [0.23, -0.03, 1.29]]}, {"site": "Cu2", "mean": 0.75, "tensor": [[0.61, -0.21, -0.11], [-0.11, 0.57, 0.43], [-0.06, 0.37, 1.06]]}, {"site": "Ge", "mean": 3.41, "tensor": [[3.46, -0.19, -0.33], [-0.46, 3.52, 0.11], [-0.31, 0.12, 3.24]]}, {"site": "O1", "mean": -2.09, "tensor": [[-1.59, 0.23, 0.01], [0.49, -2.06, -0.73], [0.05, -0.67, -2.63]]}, {"site": "O2", "mean": -1.67, "tensor": [[-1.75, 0.12, 0.08], [0.18, -1.64, -0.06], [0.21, -0.21, -1.63]]}, {"site": "O3", "mean": -1.62, "tensor": [[-1.88, 0.09, 0.09], [0.27, -1.67, -0.24], [-0.13, -0.14, -1.33]]}], "infrared_active_frequencies_cm-1": [61, 66, 73, 73, 98, 100, 103, 105, 122, 136, 147, 160, 185, 187, 244, 256, 286, 302, 303, 310, 328, 408, 446, 507, 509, 529, 551, 697, 709, 725, 743, 764, 785], "permittivity_that_each_adds": [0.18, 0.17, 0.0, 0.44, 0.05, 0.19, 0.07, 0.08, 0.2, 0.5, 0.05, 0.11, 0.02, 0.03, 0.45, 0.07, 0.19, 0.38, 0.02, 0.39, 0.02, 0.06, 0.01, 0.13, 0.11, 0.23, 0.02, 0.18, 0.04, 0.11, 0.13, 0.06, 0.0], "other_optical_frequencies_cm-1": [], "highest_polar_longitudinal_frequency_cm-1": 789}, "structure": {"cell": {"a": 5.486, "b": 10.647, "c": 5.364, "beta": 107.81}, "sites": [["Cu", "4a", 0, 0.1282, 0], ["Cu", "4a", 0.1721, 0.197, 0.6086], ["Ge", "4a", 0.556, 0.0827, 0.4561], ["O", "4a", 0.1832, 0.4618, 0.2957], ["O", "4a", 0.2072, 0.2769, 0.9268], ["O", "4a", 0.2228, 0.0807, 0.3657]], "relaxed_in": "r²SCAN", "starting_structure": "a calculated one from the Open Quantum Materials Database"}, "ground_state": {"method": "r²SCAN", "program": "dft", "energy_above_hull_meV_per_atom": 182, "magnetic_order": "none"}, "notes_on_the_results": {"notes": ["The k-mesh may be coarse for the vibrations. It wasn't refined further, since a small error in their forces would change the static permittivity by under 4%.", "The least direct gap is only 0.47 eV in r²SCAN, whose gaps are usually too narrow, so the electronic permittivity and the figures that follow from it may be too large. In our tests r²SCAN's ε∞ was 7% above measurement in GaAs, but 29% in Cu₂O, whose band edge has d states.", "Of the 4.71 that the ions add to the mean permittivity, 0.50 comes from the vibration at 136 cm⁻¹ (kinetic energy 39% Ge, 34% Cu and 27% O), 0.45 from that at 244 cm⁻¹ (72% O and 23% Ge) and 0.44 from that at 73 cm⁻¹ (79% Cu, 11% Ge and 11% O). The lowest vibration that adds 0.1 or more is at 61 cm⁻¹ (97% Cu), and adds 0.18. The polar vibrations' mean frequency, weighted by what each adds and taken over inverse squares, is 130 cm⁻¹.", "The lowest optical vibration's kinetic energy is 97% Cu, and the highest one's 94% O.", "The remaining notes are on the crystal's structure and ground state.", "The crystal's relaxation moved far from the starting structure.", "Another structure of this formula, one built by analogy in space group P2_12_12_1, lies 12 meV per atom below the crystal."], "on_the_method": {"known_error": "In our tests against measurements, in r²SCAN, electronic permittivities over 5, in transition metals' compounds, were typically 16% too high (12 crystals), and static ones under 20 in those compounds were 13% off (10, mostly measured at room temperature)."}}, "run_times": {"this_property": ["r²SCAN DFPT Γ-point phonons, permittivity and Born charges with their ground state (12 atoms, 270 k-points, further k-points of its own for the field's response): 4.3 min on 16 vCPUs (AMD EPYC)."]}}